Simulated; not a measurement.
{"material": "amorphous La₅₃Al₃₄Ta₁₃ oxide", "family": "amorphous high-κ oxides", "design": {"base": "La", "second": "Al", "second_percent": 34, "third": "Ta", "third_percent": 13, "fourth": null, "fourth_percent": 0, "nitrogen": 0}, "nominal_atomic_percent": {"Al": 12.93, "La": 20.15, "O": 61.98, "Ta": 4.94}, "method": "One cell of this glass, which learned potentials quenched from the melt and DFT then relaxed. One cell's values scatter about the glass's. Springs kept the hot anions from pairing. So fast a quench leaves more disorder than a real glass has, and the composition may really crystallise or unmix. VASP then calculated the cells in r²SCAN+rVV10 at one k-point, without spin. A cell counts as relaxed if no force is over 0.15 eV/Å. A learned potential proposes how the ions follow a strain or a field, and directions in which it slides are pinned. That can leave one cell's modulus a fifth too high. The moduli are Voigt's averages, an upper bound. Neighbours are counted within 1.32 times the cation's usual distance to its three nearest anions, and their means are over the cations. The mean bond length averages each kind of bond's median. The formation energy is from the elements' crystals and molecules, whose runs had their own cutoff and k-meshes, with no correction. The electrons' responses are plain r²SCAN's. The spectrum is of independent electrons on a finer mesh, with the empty bands raised by HSE06's shift. Tauc's line is fitted where α is 30,000 to 200,000 per cm, and no gap is given where it ends well below the cells' lowest transitions. The index is at 633 nm, from ε∞ in a finite field, with that spectrum's dispersion.", "check_against_measurements": {"summary": "Against measurements on dense films and bulk glasses of oxides and oxynitrides, this method's mean error, and its root-mean-square error in a change, were: density 1% low and 5% (45 cases); Young's modulus 18% low and 21% (29 cases); index 1% high and 3% (34 cases); dielectric constant κ 3% low and 37% (76 cases); Tauc gap 13% low and 23% (31 cases, and 1 with no value). Over amorphous materials of all sorts, they were 1% high and 2% for 50 bond lengths, and 1% high and 13% for 53 coordination numbers. No formation energy or thermal conductivity was compared.", "properties": {"density": {"bar": "met", "least_change_taken_as_resolved": "12%"}, "Young's modulus": {"bar": "missed, with an error in a change of 21% (23% among films), against a bar of 11% and 64% for predicting no change", "least_change_taken_as_resolved": "26%"}, "refractive index": {"bar": "missed, with an error in a change of 4.1% among films, against a bar of 3.5% and 19% for predicting no change", "least_change_taken_as_resolved": "7%"}, "dielectric constant κ": {"bar": "missed, with an error in a change of 37% (45% among films), against a bar of 15% and 90% for predicting no change", "least_change_taken_as_resolved": "57%"}, "Tauc gap": {"bar": "missed, with an error in a change of 23%, against a bar of 9% and 39% for predicting no change", "least_change_taken_as_resolved": "26%"}, "mean bond length": {"bar": "missed, with an error in a change of 2.7% among films, against a bar of 2% and 22% for predicting no change", "least_change_taken_as_resolved": "4%"}, "mean coordination number": {"bar": "missed, with an error in a change of 13% (15% among films), against a bar of 10% and 69% for predicting no change", "least_change_taken_as_resolved": "17%"}}}, "known_limit": "In the comparison with measurements, five of nine films with much La or Zr had a calculated κ of 1.6 to 1.8 times the measured one, though two of LaLuO₃ had a third too little. So a rise in κ that comes from adding either may not be real.", "atoms_in_the_cell": {"Al": 13, "La": 20, "O": 62, "Ta": 5}, "density_g_per_cm3": 5.809, "youngs_modulus_gpa": 85.264, "mean_coordination": 5.947, "mean_bond_length_angstrom": 2.268, "formation_energy_ev_per_atom": -3.505, "static_dielectric_constant": 18.342, "refractive_index": 1.958, "tauc_gap_ev": 5.365, "bulk_modulus_gpa": 93.424, "shear_modulus_gpa": 31.628, "electronic_dielectric_constant": 3.73, "hse06_gap_between_levels_at_gamma_ev": 4.847, "failures": [], "structure_from_the_learned_potential": {"cubic_cell_side_angstrom": 11.304, "positions_angstrom": {"Al": [[7.869, 10.34, 4.148], [2.672, 5.369, 4.347], [8.128, 3.889, 3.495], [3.618, 2.921, 9.709], [9.423, 5.871, 8.367], [1.796, 4.198, 2.004], [10.766, 2.387, 2.157], [11.077, 5.65, 3.768], [4.97, 6.836, 6.017], [10.664, 0.478, 4.646], [11.235, 7.95, 6.716], [7.148, 4.92, 7.523], [6.486, 3.606, 10.317]], "La": [[5.788, 6.69, 9.952], [10.735, 3.428, 6.01], [9.199, 5.355, 0.743], [2.225, 1.428, 3.777], [9.554, 2.271, 9.312], [0.955, 4.271, 10.287], [10.552, 9.214, 2.554], [5.096, 4.286, 1.745], [5.882, 0.55, 9.752], [8.605, 6.954, 5.227], [7.952, 1.179, 1.621], [4.236, 3.253, 6.674], [6.183, 7.653, 2.555], [2.741, 7.362, 0.889], [1.188, 0.368, 0.093], [2.248, 6.344, 7.758], [5.141, 10.338, 5.813], [2.418, 8.83, 4.26], [9.282, 10.518, 7.745], [1.548, 0.945, 7.902]], "O": [[1.145, 2.614, 1.658], [2.999, 3.907, 3.331], [3.783, 8.038, 9.981], [7.753, 1.28, 7.822], [8.436, 2.532, 4.837], [3.719, 5.529, 5.77], [1.441, 7.599, 5.925], [4.982, 6.467, 0.939], [0.211, 3.135, 8.2], [9.95, 7.857, 0.44], [5.333, 10.002, 8.317], [0.31, 5.164, 2.164], [1.012, 5.01, 4.871], [9.653, 8.756, 9.372], [1.426, 8.746, 2.283], [7.362, 5.566, 3.054], [0.73, 10.774, 4.185], [7.025, 4.889, 0.038], [6.614, 3.463, 6.543], [9.254, 3.308, 2.201], [6.497, 6.033, 6.237], [9.573, 4.85, 4.392], [9.31, 11.179, 3.702], [0.822, 9.26, 11.051], [8.87, 4.261, 7.758], [9.904, 8.934, 6.214], [6.051, 4.454, 8.845], [3.112, 4.347, 8.751], [10.222, 3.584, 11.023], [10.407, 0.941, 1.221], [7.779, 6.476, 8.431], [2.275, 2.149, 5.998], [5.107, 8.119, 4.818], [10.561, 7.292, 3.865], [2.845, 10.742, 9.594], [1.431, 6.634, 10.196], [4.256, 1.814, 8.479], [5.451, 1.366, 5.652], [0.705, 8.333, 8.31], [10.993, 0.395, 9.255], [2.1, 2.154, 10.152], [3.186, 0.576, 1.608], [11.144, 2.05, 3.907], [7.817, 10.473, 9.845], [10.454, 6.372, 7.023], [6.403, 10.821, 3.266], [4.232, 7.544, 7.481], [5.839, 0.249, 0.772], [7.535, 10.933, 5.791], [6.717, 2.939, 2.738], [10.286, 6.034, 9.865], [4.907, 3.039, 10.903], [3.813, 10.92, 3.969], [7.467, 2.178, 10.533], [7.14, 7.942, 0.107], [2.961, 10.038, 6.898], [10.548, 0.867, 6.368], [2.704, 4.801, 0.675], [4.39, 9.139, 1.817], [3.035, 6.66, 3.256], [8.645, 10.113, 1.201], [8.039, 8.65, 3.777]], "Ta": [[11.304, 7.925, 10.103], [3.611, 9.387, 8.599], [7.247, 1.753, 6.065], [8.502, 9.109, 10.98], [4.699, 10.906, 2.163]]}}, "structure_relaxed_by_dft": {"cubic_cell_side_angstrom": 11.283, "positions_angstrom": {"Al": [[7.875, 10.302, 4.126], [2.63, 5.338, 4.375], [8.122, 3.828, 3.467], [3.595, 3.014, 9.755], [9.364, 5.795, 8.309], [1.812, 4.158, 1.997], [10.768, 2.276, 2.208], [11.07, 5.642, 3.679], [5.014, 6.79, 5.899], [10.669, 0.442, 4.696], [11.204, 7.817, 6.715], [7.111, 4.86, 7.412], [6.496, 3.692, 10.254]], "La": [[5.816, 6.702, 9.792], [10.738, 3.456, 6.012], [9.195, 5.273, 0.787], [2.249, 1.411, 3.839], [9.53, 2.167, 9.298], [0.901, 4.29, 10.255], [10.565, 9.262, 2.459], [5.106, 4.286, 1.758], [5.868, 0.655, 9.749], [8.61, 6.911, 5.183], [7.947, 1.134, 1.543], [4.219, 3.283, 6.689], [6.27, 7.709, 2.396], [2.738, 7.314, 0.907], [1.268, 0.354, 0.159], [2.43, 6.537, 7.921], [5.177, 10.194, 5.785], [2.345, 8.78, 4.238], [9.323, 10.475, 7.725], [1.569, 1.035, 7.948]], "O": [[1.155, 2.561, 1.725], [3.028, 3.898, 3.339], [3.613, 7.885, 9.773], [7.723, 1.259, 7.79], [8.4, 2.527, 4.833], [3.699, 5.548, 5.771], [1.488, 7.545, 6.01], [4.989, 6.462, 0.931], [0.192, 3.138, 8.211], [9.724, 7.81, 0.463], [5.535, 9.982, 8.391], [0.311, 5.141, 2.068], [0.967, 4.946, 4.796], [9.427, 8.69, 9.349], [1.51, 8.897, 2.177], [7.389, 5.507, 2.89], [0.766, 10.731, 4.24], [7.069, 5.033, 11.182], [6.546, 3.404, 6.49], [9.259, 3.192, 2.2], [6.515, 5.924, 6.051], [9.556, 4.851, 4.288], [9.33, 11.128, 3.736], [0.494, 9.341, 11.053], [8.807, 4.184, 7.726], [9.887, 8.843, 6.231], [5.991, 4.451, 8.748], [3.075, 4.427, 8.777], [10.205, 3.49, 10.997], [10.469, 0.793, 1.294], [7.731, 6.438, 8.267], [2.225, 2.227, 6.02], [5.09, 8.043, 4.661], [10.627, 7.311, 3.781], [3.187, 10.778, 9.834], [1.301, 6.67, 10.359], [4.203, 1.893, 8.51], [5.374, 1.275, 5.698], [0.539, 8.232, 8.345], [11.064, 0.357, 9.232], [2.094, 2.188, 10.174], [3.22, 0.647, 1.69], [11.134, 2.006, 3.958], [8.066, 10.836, 10.027], [10.402, 6.241, 6.946], [6.393, 10.784, 3.275], [4.487, 7.599, 7.396], [5.82, 0.266, 0.769], [7.516, 10.865, 5.775], [6.703, 2.881, 2.714], [10.182, 5.995, 9.826], [4.938, 3.119, 10.887], [3.8, 10.818, 3.997], [7.467, 2.281, 10.538], [6.831, 8.285, 11.148], [3.0, 10.071, 7.071], [10.543, 0.841, 6.409], [2.732, 4.729, 0.656], [4.397, 9.129, 1.732], [2.829, 6.623, 3.234], [8.487, 10.015, 1.37], [8.005, 8.606, 3.815]], "Ta": [[11.112, 7.889, 10.123], [3.772, 9.465, 8.684], [7.195, 1.688, 6.032], [8.404, 9.225, 10.971], [4.707, 10.877, 2.183]]}}, "run_times": ["melt and quench on the learned potential PET-MAD-S 1.6 (with VASP's single points, to correct its pressure), 6 runs (100 atoms): 7,622 to 12,907 s each on 4 vCPUs (AMD EPYC).", "r²SCAN+rVV10 relaxation in VASP, 6 runs (100 atoms): 315 to 1,839 s each on 16 vCPUs (AMD EPYC, Intel Xeon).", "r²SCAN response to a field in VASP, 4 runs (100 atoms): 1,357 to 3,608 s each on 16 vCPUs (AMD EPYC, Intel Xeon).", "r²SCAN+rVV10 force constants in VASP, 4 runs (100 atoms): 641 to 1,979 s each on 16 vCPUs (AMD EPYC, Intel Xeon).", "r²SCAN+rVV10 elastic constants in VASP, 5 runs (100 atoms): 1,495 to 2,556 s each on 16 vCPUs (AMD EPYC, Intel Xeon).", "HSE06 levels in VASP, 4 runs (100 atoms): 283 to 1,109 s each on 16 vCPUs (AMD EPYC, Intel Xeon).", "r²SCAN optical spectrum in VASP, 4 runs (100 atoms): 872 to 987 s each on 16 vCPUs (AMD EPYC, Intel Xeon).", "r²SCAN+rVV10 elastic constants in VASP, with no result: 1,676 s on 16 vCPUs (AMD EPYC)."]}